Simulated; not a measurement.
{"formula": "Y3Al5O12", "space_group": "Ia-3d", "property": "a dopant's or impurity's charge states, levels and formation energy", "of": {"defect": "W on Y's site"}, "series": ["Guests on Y's site in Y3Al5O12 (Ia-3d)", "W on Y's site in different crystals"], "results": {"r²SCAN": {"method": {"name": "r²SCAN supercell at one k-point, searched from several starting structures in PBEsol, corrected for its size, and set against HSE06's band edges, with the energies of the states that are stable or nearly so from a larger supercell of 160 atoms", "program": "VASP 6.6.1 for the supercells and the alignment of the band edges, and our DFT code for the host's permittivities, gap in HSE06 and competing phases, with our own scripts for the search, the relaxations and the size correction", "known_error": "As it's run here, against 33 measured levels of 4d and 5d metals on a site (21 in Si or Ge), this method was 0.18 eV off on average, or 14% of the gap (35% at worst), and mostly too high, where guessing mid-gap is 26% off. Any that it didn't find in the gap (5) count as at its edge. That passed our mark. The tests of the method as it's run here weren't blind: the calculation, and our rules for which values count, were refined after results on those cases had been seen, though nothing was fitted to them. Formation energies were checked only for 8 interstitial 3d metals in Si, and were 0.43 eV (16%) from measured ones on average, and mostly too low.", "formation_energies": "They are VASP's, all lowered by 0.20 eV, which is our DFT code's difference from it on single points at a charge of +1, each with its own elements. That is because VASP's PAW files here are lighter. At a charge of +3 the shifted energy still lies about 0.23 eV above our DFT code's."}, "values": {"host_band_gap_in_HSE06_eV": 6.25, "stable_charges": [3, 2, 1, 0, -1], "transition_levels": [{"charges": "+3/+2", "above_valence_band_eV": 1.59, "below_conduction_band_eV": 4.67}, {"charges": "+2/+1", "above_valence_band_eV": 2.96, "below_conduction_band_eV": 3.3}, {"charges": "+1/0", "above_valence_band_eV": 4.68, "below_conduction_band_eV": 1.57}, {"charges": "0/-1", "above_valence_band_eV": 5.89, "below_conduction_band_eV": 0.37}], "formation_energy_with_fermi_level_at_valence_band_top_eV": {"+3": -6.03, "+2": -4.44, "+1": -1.49, "0": 3.19, "-1": 9.08}, "formation_energy_with_fermi_level_in_mid_gap_eV": 1.64, "growth_for_these_energies": {"favours_the_defect": "most", "chemical_potentials_from_elements_at_0_K_eV": {"W": 0.0, "Y": -5.2}, "in_equilibrium_with": ["elemental W", "solid Al₂O₃ from the Materials Project", "solid Y₂WO₆ from the Materials Project"]}, "unpaired_electrons": {"+3": 0, "+2": 1, "+1": 2, "0": 1, "-1": 0}, "capture_of_a_carrier": {"charge_before": 2, "captures": "electron", "zero_phonon_line_eV": 3.3, "relaxation_energy_eV": 1.2, "mean_phonon_energy_meV": 69, "huang_rhys_factor": 17.5, "classical_barrier_to_nonradiative_capture_eV": 0.92, "emission_peak_if_radiative_eV": 2.1, "emission_width_at_300_K_eV": 0.72}}, "bader_charges": {"method": "Bader's partition of r²SCAN's density in our DFT code, on VASP's structures and spins, in units of e. They are usually much smaller than formal charges.", "by_the_cell's_charge": {"+3": {"guest": 3.14, "atom_that_it_replaces": 2.25, "nearest_neighbours": [{"element": "O", "count": 8, "mean_charge": -1.46, "in_the_perfect_crystal": -1.64}]}, "+2": {"guest": 2.79, "atom_that_it_replaces": 2.25, "nearest_neighbours": [{"element": "O", "count": 8, "mean_charge": -1.51, "in_the_perfect_crystal": -1.64}]}, "+1": {"guest": 2.42, "atom_that_it_replaces": 2.25, "nearest_neighbours": [{"element": "O", "count": 8, "mean_charge": -1.56, "in_the_perfect_crystal": -1.64}]}, "0": {"guest": 1.96, "atom_that_it_replaces": 2.25, "nearest_neighbours": [{"element": "O", "count": 8, "mean_charge": -1.59, "in_the_perfect_crystal": -1.64}]}, "−1": {"guest": 1.47, "atom_that_it_replaces": 2.25, "nearest_neighbours": [{"element": "O", "count": 8, "mean_charge": -1.62, "in_the_perfect_crystal": -1.64}]}}}, "second_code": {"method": "Our DFT code repeated the stable states in r²SCAN as single points on VASP's structures and spins, with its own PAW files and its own energies of the elements. It then searched each for a lower electronic state, with the spin free and the atoms held. The structures, the band edges, any change in a larger supercell and any hydrogen-like estimate are taken from the first calculation, so those aren't checked.", "levels_above_valence_band": {"(+3/+2)": {"VASP_eV": 1.59, "dft_eV": 1.71, "difference_as_percent_of_the_gap": 1.9}, "(+2/+1)": {"VASP_eV": 2.96, "dft_eV": 3.07, "difference_as_percent_of_the_gap": 1.8}, "(+1/0)": {"VASP_eV": 4.68, "dft_eV": 4.78, "difference_as_percent_of_the_gap": 1.5}, "(0/−1)": {"VASP_eV": 5.89, "dft_eV": 5.96, "difference_as_percent_of_the_gap": 1.1}}, "formation_energy_from_the_elements_in_mid_gap": {"VASP_eV": 7.05, "dft_eV": 6.85, "difference_as_percent": -2.9}, "search_by_charge": {"+3": "It found no state more than 0.05 eV lower.", "+2": "It found no state more than 0.05 eV lower.", "+1": "It found no state more than 0.05 eV lower.", "0": "It found no state more than 0.05 eV lower.", "−1": "It found no state more than 0.05 eV lower."}}, "g0w0": {"method": "Our DFT code ran G₀W₀ from r²SCAN, without spin–orbit coupling, on the host's own cell, with a k-mesh of 2×2×2, and on the defect's closed shells, with the supercell's 80 sites and one k-point. A closed shell's quasiparticle gives the level with the atoms held, and our own code corrects that for the cell's size, taking its charge as a point. VASP's energy of the relaxation that follows is added where an electron leaves, and subtracted where one arrives. A level that takes several electrons at once is the mean of its steps. These levels weren't converged in the cell's size or checked against measurements, and a d or f level can depend strongly on the functional from which G₀W₀ starts.", "host's_gap_eV": 7.38, "levels": {"(+3/+2)": {"r²SCAN's_level_as_percent_of_HSE06's_gap": 25, "G₀W₀'s_level_above_its_valence_band_eV": 1.91, "as_percent_of_its_gap": 26, "steps": [{"from_charge": 3, "to_charge": 2, "G₀W₀'s_level_with_the_atoms_held_eV": 2.79, "r²SCAN's_relaxation_energy_eV": 0.9, "change_in_a_larger_supercell_eV": 0.02}]}, "(0/−1)": {"r²SCAN's_level_as_percent_of_HSE06's_gap": 94, "G₀W₀'s_level_above_its_valence_band_eV": 6.67, "as_percent_of_its_gap": 90, "steps": [{"from_charge": -1, "to_charge": 0, "G₀W₀'s_level_with_the_atoms_held_eV": 5.68, "r²SCAN's_relaxation_energy_eV": 0.99, "change_in_a_larger_supercell_eV": -0.01}]}}}}, "HSE06": {"method": {"name": "HSE06 supercell at one k-point, with the atoms relaxed from where r²SCAN left them after a search in PBEsol, and corrected for its size, with r²SCAN's changes of energy in a larger supercell of 160 atoms", "program": "Our DFT code, after the semilocal runs in VASP 6.6.1, with our own scripts for the search, the relaxations and the size correction", "known_error": "As it's run here, against 33 measured levels of 4d and 5d metals on a site (21 in Si or Ge), this method was 0.12 eV off on average, or 10% of the gap (32% at worst), and mostly too high, where guessing mid-gap is 26% off. Any that it didn't find in the gap (6) count as at its edge. That passed our mark. The tests of the method as it's run here weren't blind: the calculation, and our rules for which values count, were refined after results on those cases had been seen, though nothing was fitted to them."}, "values": {"host_band_gap_eV": 6.28, "stable_charges": [3, 2, 1, 0, -1], "transition_levels": [{"charges": "+3/+2", "above_valence_band_eV": 1.47, "below_conduction_band_eV": 4.81}, {"charges": "+2/+1", "above_valence_band_eV": 2.98, "below_conduction_band_eV": 3.31}, {"charges": "+1/0", "above_valence_band_eV": 4.69, "below_conduction_band_eV": 1.59}, {"charges": "0/-1", "above_valence_band_eV": 5.94, "below_conduction_band_eV": 0.34}], "capture_of_a_carrier": {"charge_before": 2, "captures": "electron", "zero_phonon_line_eV": 3.31, "relaxation_energy_eV": 1.33, "mean_phonon_energy_meV": 72, "huang_rhys_factor": 18.4, "classical_barrier_to_nonradiative_capture_eV": 0.74, "emission_peak_if_radiative_eV": 1.98, "emission_width_at_300_K_eV": 0.78}}}, "DD-RSH-CAM": {"method": {"name": "DD-RSH-CAM supercell at one k-point, with the atoms relaxed from where r²SCAN left them after a search in PBEsol, and corrected for its size, with r²SCAN's changes of energy in a larger supercell of 160 atoms", "program": "Our DFT code, after the semilocal runs in VASP 6.6.1, with our own scripts for the search, the relaxations and the size correction", "known_error": "As it's run here, against 31 measured levels of 4d and 5d metals on a site (21 in Si or Ge), this method was 0.17 eV off on average, or 13% of the gap (32% at worst), and mostly too high, where guessing mid-gap is 25% off. Any that it didn't find in the gap (6) count as at its edge. That passed our mark. It gave no value for 2 more. The tests of the method as it's run here weren't blind: the calculation, and our rules for which values count, were refined after results on those cases had been seen, though nothing was fitted to them."}, "values": {"host_band_gap_eV": 8.08, "stable_charges": [3, 2, 1, 0, -1], "transition_levels": [{"charges": "+3/+2", "above_valence_band_eV": 2.33, "below_conduction_band_eV": 5.75}, {"charges": "+2/+1", "above_valence_band_eV": 3.87, "below_conduction_band_eV": 4.21}, {"charges": "+1/0", "above_valence_band_eV": 5.82, "below_conduction_band_eV": 2.26}, {"charges": "0/-1", "above_valence_band_eV": 7.13, "below_conduction_band_eV": 0.94}], "capture_of_a_carrier": {"charge_before": 2, "captures": "electron", "zero_phonon_line_eV": 4.21, "relaxation_energy_eV": 1.41, "mean_phonon_energy_meV": 74, "huang_rhys_factor": 19.2, "classical_barrier_to_nonradiative_capture_eV": 1.38, "emission_peak_if_radiative_eV": 2.8, "emission_width_at_300_K_eV": 0.8}}}}, "agreement": "The functionals r²SCAN, HSE06 and DD-RSH-CAM agree that this defect can turn positive (a donor level) or negative (an acceptor level), and that it is stable at a charge of +3, +2, +1, 0 and −1. A level counts here however deep it is, and needn't dope the crystal. Of the levels that can be compared, (0/−1) differs most: r²SCAN, HSE06 and DD-RSH-CAM put it 94%, 95% and 88% of the way up their gaps, and differ by 7% of the gap. These results aren't independent: the hybrids start from r²SCAN's structures and spins, or from each other's, and try no other charge, and r²SCAN takes HSE06's band edges.", "formation_energy_from_the_elements_in_mid_gap": {"about": "The guest comes from its element at 0 K, and any atom that it replaces returns to its own, so no compound limits their chemical potentials. The Fermi level is in the middle of HSE06's gap, and each method has its own lowest charge there. The elements have r²SCAN's structures and magnetic orders in each method, but for weak moments and moves worth under 0.05 eV, and any change that r²SCAN found in a larger supercell is added in each. Unless it's noted otherwise, the r²SCAN and rev-vdW-DF2 values are VASP's, shifted by our DFT code's difference from it on single points in r²SCAN. The HSE06 value comes from the same code and supercells as its levels, with no dispersion forces. The rev-vdW-DF2 value comes from single points in VASP on r²SCAN's structures and spins, at each charge within 0.5 eV of the lowest in r²SCAN. HSE06's and rev-vdW-DF2's formation energies haven't been checked against measurements. The charge in mid-gap is +1 in r²SCAN, +1 in HSE06, +2 in rev-vdW-DF2. HSE06's value rests on elemental W and Y, and a hybrid is poorly suited to a metal with partly filled d bands. The shift of VASP's values is 0.20 eV downwards.", "r²SCAN": {"program": "VASP, shifted towards our DFT code", "charge": 1, "energy_eV": 6.85}, "HSE06": {"program": "our DFT code", "charge": 1, "energy_eV": 6.89, "by_charge_with_fermi_level_at_valence_band_top_eV": {"+3": -0.7, "+2": 0.78, "+1": 3.75, "0": 8.44, "−1": 14.38}}, "rev-vdW-DF2": {"program": "VASP, shifted towards our DFT code", "charge": 2, "energy_eV": 6.73}, "agreement": {"on_the_sign": "they agree", "spread_eV": 0.16, "spread_as_percent_of_the_mean_size": 2}}, "explaining_quantities": {"about": "These are for the first supercell, and the charges that came out stable, except those whose energy is only an estimate. Each functional relaxes from the last one's structure, and stops once it's predicted to gain under 8 meV more (16 in r²SCAN, after its first step), so distances may be a few hundredths of an Å off its own minimum, or still the last one's. One k-point can split bonds that should be equal, by as much as 6% for a soft centre in a narrow gap, and so a splitting of that size doesn't show a real distortion. A guest's move off its site may be false too. Orbitals are Kohn–Sham ones at the supercell's one k-point, which misses the band edges, and count from that functional's own valence-band top with no correction for the cell's charge, so they aren't transition levels. The nearest atoms needn't all be bonded.", "host_band_edges_on_r²SCAN's_structure_with_the_mean_potentials_aligned": {"r²SCAN": {"valence_band_top_eV": 0.0, "conduction_band_bottom_eV": 5.12}, "HSE06": {"valence_band_top_eV": -0.83, "conduction_band_bottom_eV": 5.42}}, "host_static_permittivity_in_r²SCAN_principal_values": [11.2, 11.2, 11.2], "r²SCAN": {"moments_and_shares": "within VASP's atomic spheres", "nearest_atoms_of_the_replaced_atom_Å": {"O": [2.31, 2.31, 2.31, 2.31, 2.44, 2.44, 2.44, 2.44]}, "by_charge": {"+3": {"nearest_atoms_Å": {"O": [2.04, 2.04, 2.04, 2.04, 2.16, 2.16, 2.19, 2.2]}, "guest_off_its_site_Å": 0.01, "largest_move_of_a_host_atom_Å": 0.31, "the_cell's_moment_μB": 0, "highest_filled_orbital": {"eV": -0.15, "percent_on_the_guest": 0}, "lowest_empty_orbital": {"eV": 1.7, "percent_on_the_guest": 77}}, "+2": {"no_atom_moved_in_this_functional": true, "nearest_atoms_Å": {"O": [2.1, 2.1, 2.1, 2.1, 2.23, 2.23, 2.24, 2.24]}, "guest_off_its_site_Å": 0.0, "largest_move_of_a_host_atom_Å": 0.23, "the_cell's_moment_μB": 1, "moment_on_the_guest_μB": 0.92, "highest_filled_orbital": {"eV": 1.48, "percent_on_the_guest": 76}, "lowest_empty_orbital": {"eV": 2.93, "percent_on_the_guest": 74}}, "+1": {"no_atom_moved_in_this_functional": true, "nearest_atoms_Å": {"O": [2.18, 2.18, 2.18, 2.18, 2.29, 2.29, 2.3, 2.29]}, "guest_off_its_site_Å": 0.0, "largest_move_of_a_host_atom_Å": 0.15, "the_cell's_moment_μB": 2, "moment_on_the_guest_μB": 1.75, "highest_filled_orbital": {"eV": 2.4, "percent_on_the_guest": 76}, "lowest_empty_orbital": {"eV": 4.17, "percent_on_the_guest": 83}}, "0": {"nearest_atoms_Å": {"O": [2.24, 2.24, 2.25, 2.25, 2.36, 2.36, 2.36, 2.36]}, "guest_off_its_site_Å": 0.0, "largest_move_of_a_host_atom_Å": 0.1, "the_cell's_moment_μB": 1, "moment_on_the_guest_μB": 0.9, "highest_filled_orbital": {"eV": 3.85, "percent_on_the_guest": 84}, "lowest_empty_orbital": {"eV": 5.09, "percent_on_the_guest": 84}}, "-1": {"nearest_atoms_Å": {"O": [2.26, 2.27, 2.32, 2.33, 2.39, 2.39, 2.52, 2.58]}, "guest_off_its_site_Å": 0.18, "largest_move_of_a_host_atom_Å": 0.11, "the_cell's_moment_μB": 0, "highest_filled_orbital": {"eV": 4.68, "percent_on_the_guest": 86}, "lowest_empty_orbital": {"eV": 5.41, "percent_on_the_guest": 1}}}}, "HSE06": {"moments_and_shares": "Hirshfeld's and Voronoi's, in our DFT code", "nearest_atoms_of_the_replaced_atom_Å": {"O": [2.3, 2.3, 2.31, 2.31, 2.44, 2.44, 2.44, 2.44]}, "by_charge": {"+3": {"nearest_atoms_Å": {"O": [2.03, 2.03, 2.03, 2.03, 2.15, 2.15, 2.18, 2.19]}, "guest_off_its_site_Å": 0.01, "largest_move_of_a_host_atom_Å": 0.32, "the_cell's_moment_μB": 0, "highest_filled_orbital": {"eV": -0.16, "percent_on_the_guest": 0}, "lowest_empty_orbital": {"eV": 3.04, "percent_on_the_guest": 63}}, "+2": {"nearest_atoms_Å": {"O": [2.08, 2.08, 2.08, 2.08, 2.23, 2.23, 2.24, 2.24]}, "guest_off_its_site_Å": 0.0, "largest_move_of_a_host_atom_Å": 0.24, "the_cell's_moment_μB": 1, "moment_on_the_guest_μB": 0.83, "highest_filled_orbital": {"eV": 1.65, "percent_on_the_guest": 62}, "lowest_empty_orbital": {"eV": 4.49, "percent_on_the_guest": 60}}, "+1": {"nearest_atoms_Å": {"O": [2.17, 2.17, 2.17, 2.17, 2.3, 2.3, 2.3, 2.3]}, "guest_off_its_site_Å": 0.0, "largest_move_of_a_host_atom_Å": 0.15, "the_cell's_moment_μB": 2, "moment_on_the_guest_μB": 1.62, "highest_filled_orbital": {"eV": 2.61, "percent_on_the_guest": 62}, "lowest_empty_orbital": {"eV": 5.6, "percent_on_the_guest": 62}}, "0": {"nearest_atoms_Å": {"O": [2.24, 2.24, 2.24, 2.24, 2.36, 2.36, 2.36, 2.36]}, "guest_off_its_site_Å": 0.0, "largest_move_of_a_host_atom_Å": 0.09, "the_cell's_moment_μB": 1, "moment_on_the_guest_μB": 0.83, "highest_filled_orbital": {"eV": 4.12, "percent_on_the_guest": 67}, "lowest_empty_orbital": {"eV": 6.55, "percent_on_the_guest": 26}}, "-1": {"nearest_atoms_Å": {"O": [2.26, 2.26, 2.32, 2.34, 2.38, 2.38, 2.53, 2.57]}, "guest_off_its_site_Å": 0.16, "largest_move_of_a_host_atom_Å": 0.11, "the_cell's_moment_μB": 0, "highest_filled_orbital": {"eV": 4.95, "percent_on_the_guest": 70}, "lowest_empty_orbital": {"eV": 6.59, "percent_on_the_guest": 0}}}}, "DD-RSH-CAM": {"moments_and_shares": "Hirshfeld's and Voronoi's, in our DFT code", "nearest_atoms_of_the_replaced_atom_Å": {"O": [2.3, 2.3, 2.3, 2.3, 2.46, 2.46, 2.46, 2.46]}, "by_charge": {"+3": {"nearest_atoms_Å": {"O": [2.02, 2.02, 2.02, 2.02, 2.15, 2.15, 2.19, 2.19]}, "guest_off_its_site_Å": 0.01, "largest_move_of_a_host_atom_Å": 0.34, "the_cell's_moment_μB": 0, "highest_filled_orbital": {"eV": -0.17, "percent_on_the_guest": 0}, "lowest_empty_orbital": {"eV": 4.74, "percent_on_the_guest": 65}}, "+2": {"nearest_atoms_Å": {"O": [2.06, 2.06, 2.07, 2.07, 2.23, 2.23, 2.24, 2.24]}, "guest_off_its_site_Å": 0.0, "largest_move_of_a_host_atom_Å": 0.25, "the_cell's_moment_μB": 1, "moment_on_the_guest_μB": 0.85, "highest_filled_orbital": {"eV": 1.49, "percent_on_the_guest": 61}, "lowest_empty_orbital": {"eV": 6.32, "percent_on_the_guest": 61}}, "+1": {"nearest_atoms_Å": {"O": [2.16, 2.16, 2.16, 2.16, 2.31, 2.31, 2.31, 2.31]}, "guest_off_its_site_Å": 0.0, "largest_move_of_a_host_atom_Å": 0.15, "the_cell's_moment_μB": 2, "moment_on_the_guest_μB": 1.65, "highest_filled_orbital": {"eV": 2.54, "percent_on_the_guest": 60}, "lowest_empty_orbital": {"eV": 7.51, "percent_on_the_guest": 59}}, "0": {"nearest_atoms_Å": {"O": [2.23, 2.23, 2.23, 2.23, 2.38, 2.38, 2.38, 2.38]}, "guest_off_its_site_Å": 0.0, "largest_move_of_a_host_atom_Å": 0.09, "the_cell's_moment_μB": 1, "moment_on_the_guest_μB": 0.84, "highest_filled_orbital": {"eV": 4.37, "percent_on_the_guest": 70}, "lowest_empty_orbital": {"eV": 8.38, "percent_on_the_guest": 2}}, "-1": {"nearest_atoms_Å": {"O": [2.27, 2.27, 2.35, 2.37, 2.38, 2.38, 2.56, 2.6]}, "guest_off_its_site_Å": 0.15, "largest_move_of_a_host_atom_Å": 0.1, "the_cell's_moment_μB": 0, "highest_filled_orbital": {"eV": 5.24, "percent_on_the_guest": 72}, "lowest_empty_orbital": {"eV": 8.4, "percent_on_the_guest": 0}}}}}, "structure": {"host": {"relaxed_in": "r²SCAN", "relaxed_by": "our DFT code", "cell": {"a": 12.01}, "sites": [["Y", "24c", 0.125, 0, 0.25], ["Al", "16a", 0, 0, 0], ["Al", "24d", 0.375, 0, 0.25], ["O", "96h", 0.0307, 0.0504, 0.649]], "starting_structure": "a measured one from the Crystallography Open Database"}, "defect_in_r²SCAN": {"supercell_vectors_Å": [[6.005, 6.005, -6.005], [6.005, 6.005, 6.005], [6.005, -6.005, -6.005]], "the_16_nearest_atoms_from_the_guest_by_charge_Å": {"+3": [["O", 1.64, 1.13, -0.45], ["O", 1.64, -1.13, 0.43], ["O", -1.64, 0.45, -1.13], ["O", -1.65, -0.43, 1.12], ["O", 0.37, 0.35, 2.1], ["O", -0.37, -2.1, -0.35], ["O", 0.36, -0.34, -2.13], ["O", -0.36, 2.14, 0.34], ["Al", 2.98, 0.01, -0.01], ["Al", -2.98, 0.01, -0.01], ["Al", 1.52, -3.03, -0.01], ["Al", 1.5, 3.03, 0.0], ["Al", -1.52, 0.01, 3.03], ["Al", -1.51, 0.0, -3.04], ["Al", 1.52, 1.51, 2.93], ["Al", -1.53, -2.93, -1.51]], "+2": [["O", -1.7, 0.48, -1.14], ["O", 1.7, 1.14, -0.48], ["O", -1.7, -0.48, 1.14], ["O", 1.7, -1.14, 0.48], ["O", -0.33, -2.17, -0.38], ["O", 0.34, 0.37, 2.18], ["O", -0.33, 2.19, 0.37], ["O", 0.33, -0.37, -2.19], ["Al", -2.99, 0.0, 0.0], ["Al", 2.99, 0.0, 0.0], ["Al", -1.5, 0.01, 3.01], ["Al", -1.5, -0.01, -3.01], ["Al", 1.5, -3.01, -0.01], ["Al", 1.5, 3.01, 0.01], ["Al", -1.51, -2.95, -1.51], ["Al", 1.51, 1.51, 2.95]], "+1": [["O", 1.76, 1.14, -0.61], ["O", -1.76, -0.61, 1.14], ["O", -1.76, 0.61, -1.14], ["O", 1.76, -1.14, 0.61], ["O", -0.27, -2.25, -0.38], ["O", 0.27, 0.38, 2.25], ["O", -0.26, 2.25, 0.38], ["O", 0.27, -0.38, -2.25], ["Al", -2.98, 0.0, 0.0], ["Al", 2.98, 0.0, 0.0], ["Al", -1.5, 0.0, -2.99], ["Al", -1.5, 0.0, 2.99], ["Al", 1.5, -2.99, 0.0], ["Al", 1.5, 2.99, 0.0], ["Al", 1.49, 1.5, 2.95], ["Al", -1.49, 2.95, 1.5]], "0": [["O", 1.81, 1.17, -0.62], ["O", 1.81, -1.17, 0.62], ["O", -1.82, -0.62, 1.17], ["O", -1.82, 0.62, -1.17], ["O", 0.26, -0.4, -2.31], ["O", 0.26, 0.4, 2.31], ["O", -0.27, -2.31, -0.4], ["O", -0.27, 2.31, 0.4], ["Al", 2.98, 0.0, 0.0], ["Al", -2.99, 0.0, 0.0], ["Al", 1.49, 2.98, 0.0], ["Al", 1.49, -2.98, -0.01], ["Al", -1.5, -0.01, -2.98], ["Al", -1.5, 0.01, 2.98], ["Y", 1.47, -1.49, 2.96], ["Y", 1.47, 1.49, -2.96]], "-1": [["O", 1.9, 1.1, -0.54], ["O", -1.91, 0.52, -1.12], ["O", -0.23, 2.24, 0.53], ["O", 0.22, -0.55, -2.26], ["O", 1.84, -1.31, 0.77], ["O", -1.85, -0.8, 1.29], ["O", 0.25, 0.28, 2.49], ["O", -0.25, -2.55, -0.29], ["Al", 2.97, -0.14, 0.12], ["Al", -2.97, -0.14, 0.12], ["Al", 1.52, 2.86, 0.12], ["Al", -1.52, -0.14, -2.88], ["Y", -1.44, 2.78, -1.38], ["Al", -1.49, -0.13, 3.07], ["Y", 1.44, 1.35, -2.8], ["Al", 1.49, -3.1, 0.11]]}}}, "notes": {"on all the methods": ["Charges from +3 to −1 were calculated, in a supercell of 80 atoms whose images lie 10.4 Å apart. There, at one mean-value k-point, away from Γ, VASP relaxed 41 defect structures with PBEsol, and then, with r²SCAN, the best at each charge that the defect held. A relaxation stops, often at its first step in the second functional, once it is predicted to gain under 4 meV more in the first or 8 meV in the second (16 after its first step), and that gain is counted. One that runs out of steps may have up to 50 meV left. The size correction (after Kumagai and Oba) uses a static permittivity of 11.2. Of the structures in PBEsol, 20 began from random distortions, at charges of +3, +2, +1, 0 and −1. Where PBEsol left other forms near the best there, the lowest few were relaxed in r²SCAN too. That stage found no clearly lower state that is counted.", "Only the nearest neighbours are listed, so longer bonds may be left out.", "Every value leaves out spin–orbit coupling, which in r²SCAN hardly changes the host's gap. It is strong in the 5d shell of W, so any level or spin that involves that shell is less sure.", "The host was relaxed with its symmetry kept. On a coarser k-mesh that both codes took, VASP's gap with the supercell's PAW files differs from our DFT code's in HSE06 by +0.012 eV (+0.2%).", "DD-RSH-CAM's share of exact exchange comes from the electronic permittivity in r²SCAN, and wasn't made self-consistent. Fitted to the screening in the random-phase approximation on r²SCAN's bands, its inverse range is 1.45 Å⁻¹.", "The search can still miss a lower structure. In 91 settled defects of a random sample, twelve further random starting structures at each charge that they held lowered the least energy at some Fermi level by over 0.1 eV in 11, in r²SCAN's first supercell. The median of those falls was 0.4 eV (17% of the gap), and the largest 1.9 eV. Counting unstable charges too, 27 of 424 states fell by over 0.1 eV. This record's values include no such further random structures.", "To scale any error here, 0.1 eV is 1.6% of this crystal's gap in HSE06. The tests and other runs of ours that the methods' notes cite mostly used earlier builds of the programs."], "on r²SCAN": ["Aligned by the mean electrostatic potential, HSE06's valence-band top lies 0.83 eV below r²SCAN's, and its conduction-band bottom 0.31 eV above r²SCAN's, whose gap is 5.12 eV with the supercell's settings. Unless it is said below, a deep level stays put while those edges move, so its depth changes by that edge's shift.", "With r²SCAN, VASP also relaxed the states that are stable or nearly so in a larger supercell, of 160 atoms whose images lie 12.0 Å apart, and corrected them likewise. That changed their energies by −0.09 eV at +3, −0.07 eV at +2, −0.05 eV at +1, −0.03 eV at 0 and −0.04 eV at −1. The results include those changes, while the structures and the relaxation that follows a capture are the first cell's. Any other charge takes the change of the nearest one that was repeated. Counting from the valence-band top, the first cell alone gave (+3/+2) at 1.56 eV; (+2/+1) at 2.94 eV; (+1/0) at 4.67 eV; (0/−1) at 5.89 eV.", "At a charge of +3, it has 8 O at 2.04 to 2.20 Å, where Y had 8 O at 2.31 to 2.44 Å. At a charge of +2, with one unpaired electron and 95% of the atoms' spin on one W, it has 8 O at 2.10 to 2.24 Å, where Y had 8 O at 2.31 to 2.44 Å. At a charge of +1, with two unpaired electrons and 92% of the atoms' spin on one W, it has 8 O at 2.18 to 2.30 Å, where Y had 8 O at 2.31 to 2.44 Å. At a charge of 0, with one unpaired electron and 92% of the atoms' spin on one W, it has 8 O at 2.24 to 2.36 Å, where Y had 8 O at 2.31 to 2.44 Å. At a charge of −1, it has 8 O at 2.26 to 2.58 Å, where Y had 8 O at 2.31 to 2.44 Å.", "At a charge of +2 the defect can capture an electron from the conduction-band bottom, which frees 3.30 eV. The atoms then move, by 1.6 amu^½ Å in mass-weighted distance, and give 1.20 eV to phonons, so the emission peaks at 2.10 eV. Of that relaxation, 0.42 eV is the correction for the cell's size, mostly for the ions' polarisation beyond it. The motion and its forces are only those within the cell. By the forces that set off that motion, the phonons' mean energy is 69 meV, and so the Huang–Rhys factor is 17. That makes the band 0.68 eV wide at half its height in the cold, and 0.72 eV at 300 K. The two states' parabolas cross 0.92 eV up, which is the classical barrier to capture without light. Any error in HSE06's gap passes into these energies. Stiff modes rule the phonons' mean energy, so the Huang–Rhys factor is a lower bound. This isn't the light of a transition within W's own d or f shells, which wasn't calculated. The electron is taken from its band's edge, though by this method it first traps itself in this crystal, by perhaps 0.25 eV, which would lower the zero-phonon line by as much. In our tests of an earlier version of this method in GaN, emission peaks were 0.15 to 0.9 eV too low, or 4 to 26% of its gap.", "Where W has a partly filled d or f shell, its levels are less sure, since r²SCAN misplaces such a shell.", "O₂ is taken as no richer than at 1000 K and 1 bar, and all else is at 0 K. With the Fermi level less than 2.22 eV above the valence-band top its energy is below zero, so it would form until it had pushed the Fermi level back.", "The size correction reaches 1.6 eV in the first supercell, so the energy at a charge of +3 is less sure. By this method, the last electron at a charge of −1 is bound hardly more deeply, if at all, than one that traps itself in the perfect crystal, which gains perhaps 0.25 eV with its self-interaction avoided. So it may belong or pass to the host, and that charge may not be stable. HSE06 often makes so wide a gap too narrow, by a few tenths of an eV or, in the widest, by over 2 eV, so levels may lie further from one edge or both than is given, and one just inside the true gap may be missed. The edges' error also passes into the formation energies of charged states, and of those with a shallow or localised carrier.", "The chemical potentials rest on energies at 0 K in r²SCAN, by our DFT code, of the elements, the host and any competing phases, each relaxed within its symmetry and searched for lower magnetic states in small cells. Those phases were picked from lists of known and predicted crystals by earlier calculations and learned potentials' estimates, so one may have been missed. Unmeasured cells that seem to be only the host with a little of the guest weren't counted."], "on HSE06": ["Our DFT code then relaxed the perfect cell and five of the defect's structures in HSE06, on the same lattice. The perfect cell's atoms moved by up to 0.01 Å, which gained 0.02 eV, and the defect's structures were given the same moves beforehand. The valence-band top and the gap of 6.28 eV are HSE06's by our DFT code for the crystal's own cell, whose atoms were relaxed likewise, but on a k-mesh and with its symmetry kept. That widened the gap by 0.03 eV.", "At each structure's end our DFT code searched for a lower electronic state, with the net spin free. The atoms were held in that search, so it can miss a state that is lower only once they have moved. For the states that count it found none more than 0.03 eV lower.", "With r²SCAN, VASP also relaxed the states that are stable or nearly so in a larger supercell, of 160 atoms whose images lie 12.0 Å apart, and corrected them likewise. That changed their energies by −0.09 eV at +3, −0.07 eV at +2, −0.05 eV at +1, −0.03 eV at 0 and −0.04 eV at −1. HSE06 wasn't run in that cell, and its energies at those charges are given the same changes. Any other charge takes the change of the nearest one that was repeated.", "As the Fermi level rises through the gap, the defect's charge goes from +3 to +2, then +1, then 0, then −1. (+3/+2) lies 1.47 eV above the valence-band top and 4.81 eV below the conduction-band bottom. (+2/+1) lies 2.98 eV above the valence-band top and 3.31 eV below the conduction-band bottom. (+1/0) lies 4.69 eV above the valence-band top and 1.59 eV below the conduction-band bottom. (0/−1) lies 5.94 eV above the valence-band top and 0.34 eV below the conduction-band bottom.", "Counting from the valence-band top, the study from r²SCAN's energies, in HSE06's gap of 6.25 eV on r²SCAN's structure, has (+3/+2) at 1.59 eV; (+2/+1) at 2.95 eV; (+1/0) at 4.68 eV; (0/−1) at 5.89 eV.", "At a charge of +3, it has 8 O at 2.03 to 2.19 Å, where Y had 8 O at 2.30 to 2.44 Å. At a charge of +2, with one unpaired electron and 83% of the atoms' spin on one W, it has 8 O at 2.08 to 2.24 Å, where Y had 8 O at 2.30 to 2.44 Å. At a charge of +1, with two unpaired electrons and 81% of the atoms' spin on one W, it has 8 O at 2.17 to 2.30 Å, where Y had 8 O at 2.30 to 2.44 Å. At a charge of 0, with one unpaired electron and 83% of the atoms' spin on one W, it has 8 O at 2.24 to 2.36 Å, where Y had 8 O at 2.30 to 2.44 Å. At a charge of −1, it has 8 O at 2.26 to 2.57 Å, where Y had 8 O at 2.30 to 2.44 Å.", "The defect's own relaxation in HSE06 gained 0.01 eV at +3, 0.01 eV at +2, 0.00 eV at +1, 0.01 eV at 0 and 0.01 eV at −1.", "At a charge of +2 the defect can capture an electron from the conduction-band bottom, which frees 3.31 eV. The atoms then move, by 1.6 amu^½ Å in mass-weighted distance, and give 1.33 eV to phonons, so the emission peaks at 1.98 eV. Of that relaxation, 0.42 eV is the correction for the cell's size, mostly for the ions' polarisation beyond it. The motion and its forces are only those within the cell. By the forces that set off that motion, the phonons' mean energy is 72 meV, and so the Huang–Rhys factor is 18. That makes the band 0.73 eV wide at half its height in the cold, and 0.78 eV at 300 K. The two states' parabolas cross 0.74 eV up, which is the classical barrier to capture without light. Any error in HSE06's gap passes into these energies. Stiff modes rule the phonons' mean energy, so the Huang–Rhys factor is a lower bound. This isn't the light of a transition within W's own d or f shells, which wasn't calculated. This hybrid's light, as it's calculated here, wasn't checked against measurement.", "Where W has a partly filled d or f shell, its levels are less sure, since its starting structures and spins come from semilocal functionals, and a hybrid too can misplace such a shell.", "In the study in r²SCAN, the last electron at a charge of −1 is bound hardly more deeply, if at all, than one that traps itself in the perfect crystal, which gains perhaps 0.25 eV with its self-interaction avoided. So it may belong or pass to the host, and that charge may not be stable. HSE06 often makes so wide a gap too narrow, by a few tenths of an eV or, in the widest, by over 2 eV, so levels may lie further from one edge or both than is given, and one just inside the true gap may be missed."], "on DD-RSH-CAM": ["Our DFT code then relaxed the perfect cell and five of the defect's structures in DD-RSH-CAM, on the same lattice. The perfect cell's atoms moved by up to 0.02 Å, which gained 0.08 eV, and the defect's structures were given the same moves beforehand. The valence-band top and the gap of 8.08 eV are DD-RSH-CAM's by our DFT code for the crystal's own cell, whose atoms were relaxed likewise, but on a k-mesh and with its symmetry kept. That widened the gap by 0.01 eV. DD-RSH-CAM's share of exact exchange falls from 100% at short range to 29% at long range, which is the inverse of the crystal's electronic permittivity, and is half way between at 0.3 Å.", "At each structure's end our DFT code searched for a lower electronic state, with the net spin free. The atoms were held in that search, so it can miss a state that is lower only once they have moved. For the states that count it found none more than 0.03 eV lower.", "With r²SCAN, VASP also relaxed the states that are stable or nearly so in a larger supercell, of 160 atoms whose images lie 12.0 Å apart, and corrected them likewise. That changed their energies by −0.09 eV at +3, −0.07 eV at +2, −0.05 eV at +1, −0.03 eV at 0 and −0.04 eV at −1. DD-RSH-CAM wasn't run in that cell, and its energies at those charges are given the same changes. Any other charge takes the change of the nearest one that was repeated.", "As the Fermi level rises through the gap, the defect's charge goes from +3 to +2, then +1, then 0, then −1. (+3/+2) lies 2.33 eV above the valence-band top and 5.75 eV below the conduction-band bottom. (+2/+1) lies 3.87 eV above the valence-band top and 4.21 eV below the conduction-band bottom. (+1/0) lies 5.82 eV above the valence-band top and 2.26 eV below the conduction-band bottom. (0/−1) lies 7.13 eV above the valence-band top and 0.94 eV below the conduction-band bottom.", "Counting from the valence-band top, the study from r²SCAN's energies, in HSE06's gap of 6.3 eV, has (+3/+2) at 1.59 eV; (+2/+1) at 2.95 eV; (+1/0) at 4.68 eV; (0/−1) at 5.89 eV. That puts (+3/+2) 4.67 eV, (+2/+1) 3.30 eV, (+1/0) 1.57 eV and (0/−1) 0.37 eV below HSE06's conduction-band bottom.", "At a charge of +3, it has 8 O at 2.02 to 2.19 Å, where Y had 8 O at 2.30 to 2.46 Å. At a charge of +2, with one unpaired electron and 85% of the atoms' spin on one W, it has 8 O at 2.06 to 2.24 Å, where Y had 8 O at 2.30 to 2.46 Å. At a charge of +1, with two unpaired electrons and 83% of the atoms' spin on one W, it has 8 O at 2.16 to 2.31 Å, where Y had 8 O at 2.30 to 2.46 Å. At a charge of 0, with one unpaired electron and 84% of the atoms' spin on one W, it has 8 O at 2.23 to 2.38 Å, where Y had 8 O at 2.30 to 2.46 Å. At a charge of −1, it has 8 O at 2.27 to 2.60 Å, where Y had 8 O at 2.30 to 2.46 Å.", "The defect's own relaxation in DD-RSH-CAM gained 0.05 eV at +3, 0.03 eV at +2, 0.01 eV at +1, 0.01 eV at 0 and 0.02 eV at −1.", "At a charge of +2 the defect can capture an electron from the conduction-band bottom, which frees 4.21 eV. The atoms then move, by 1.7 amu^½ Å in mass-weighted distance, and give 1.41 eV to phonons, so the emission peaks at 2.80 eV. Of that relaxation, 0.43 eV is the correction for the cell's size, mostly for the ions' polarisation beyond it. The motion and its forces are only those within the cell. By the forces that set off that motion, the phonons' mean energy is 74 meV, and so the Huang–Rhys factor is 19. That makes the band 0.76 eV wide at half its height in the cold, and 0.80 eV at 300 K. The two states' parabolas cross 1.4 eV up, which is the classical barrier to capture without light. Any error in DD-RSH-CAM's gap passes into these energies. Stiff modes rule the phonons' mean energy, so the Huang–Rhys factor is a lower bound. This isn't the light of a transition within W's own d or f shells, which wasn't calculated. This hybrid's light, as it's calculated here, wasn't checked against measurement.", "Where W has a partly filled d or f shell, its levels are less sure, since its starting structures and spins come from semilocal functionals, and a hybrid too can misplace such a shell.", "In the study in r²SCAN, the last electron at a charge of −1 is bound hardly more deeply, if at all, than one that traps itself in the perfect crystal, which gains perhaps 0.25 eV with its self-interaction avoided. So it may belong or pass to the host, and that charge may not be stable. In our tests on oxides of Zn, Cd or main-group metals, DD-RSH-CAM's gap was usually wider than the measured one, in nine of them by 0.7 eV on average. So this gap may be too wide, and levels may lie nearer one edge or both than is given."]}, "run_times": ["HSE06 single point, with a search for lower states, in our DFT code, 2 runs (80 atoms): 205 to 934 s each on 8 vCPUs (AMD EPYC, Intel Xeon).", "HSE06 relaxation, with a search for lower states, in our DFT code, 6 runs (80 atoms): 130 to 1,494 s each on 8 vCPUs (AMD EPYC, Intel Xeon).", "HSE06 band edges of the host in our DFT code (80 atoms): 66 s on 16 vCPUs (AMD EPYC).", "HSE06 relaxation of the host's own cell in our DFT code (80 atoms): 94 s on 8 vCPUs (AMD EPYC).", "HSE06 band edges of the host in our DFT code (80 atoms): 434 s on 8 vCPUs (Intel Xeon).", "DD-RSH-CAM single point, with a search for lower states, in our DFT code, 2 runs (80 atoms): 325 to 1,388 s each on 8 vCPUs (AMD EPYC, Intel Xeon).", "DD-RSH-CAM relaxation, with a search for lower states, in our DFT code, 6 runs (80 atoms): 237 to 2,324 s each on 8 vCPUs (AMD EPYC, Intel Xeon).", "DD-RSH-CAM band edges of the host in our DFT code (80 atoms): 80 s on 16 vCPUs (AMD EPYC).", "DD-RSH-CAM relaxation of the host's own cell in our DFT code (80 atoms): 570 s on 8 vCPUs (Intel Xeon).", "DD-RSH-CAM band edges of the host in our DFT code (80 atoms): 540 s on 8 vCPUs (Intel Xeon).", "HSE06 single point of a reference in our DFT code, 2 runs (1 to 2 atoms): 19 to 32 s each on 8 vCPUs (AMD EPYC).", "r²SCAN single point, with a search for lower states, in our DFT code, 6 runs (80 atoms): 51 to 595 s each on 8 vCPUs (Intel Xeon).", "r²SCAN single point of a reference in our DFT code, 2 runs (1 to 2 atoms): 4 to 11 s each on 8 vCPUs (AMD EPYC, Intel Xeon).", "G₀W₀ of the host in our DFT code (80 atoms): 156 s on 16 vCPUs (Intel Xeon).", "G₀W₀ of a doped supercell in our DFT code, 2 runs (80 atoms): 65 to 74 s each on 16 vCPUs (Intel Xeon)."]}